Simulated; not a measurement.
{"material": "amorphous Sc₀.₉Al₀.₁O₁.₅ on monolayer WSe₂", "family": "amorphous insulators on monolayer channels", "design": {"channel": "WSe2", "host": "Sc", "guest": "Al", "share": 0.1, "nitrogen": 0}, "what": "one cell of amorphous Sc₀.₉Al₀.₁O₁.₅", "formula": "Al4Sc38O63", "method": "Quenched from the melt with the learned potential PET-MAD, which also gave the vibrations, and relaxed with its cell in r²SCAN (our DFT code). The gap with vibrations is from one snapshot, so its difference from the gap at rest is noisy. A gap is at Γ. It passes over one filled level for every 20 anions, and up to as many empty ones that are spread over fewer than ten atoms. Our DFT code is version 0.2.0, and VASP is version 6.6.1, in our patched build r10. PET-MAD gives forces in two ways, as the gradient of its energy and by a quicker direct prediction, which needn't agree with it. This cell was quenched with the gradient, and the glasses in the method's own check against measurements with the direct forces. The optical permittivity is from r²SCAN in VASP.", "check_against_measurements": {"summary": "This method failed its check, against 20 barriers for holes by photoemission on MoS₂ and WS₂ of one or more layers. A change of insulator was 1.31 eV off (root mean square), where 0.5 was allowed and predicting no change gives 1.28. The values were 1.0 eV off, and the worst, one each of TiO₂ and ZnO, 2.5 eV. Three changes of channel on silica were 0.95 eV off, against 0.57. Six conduction edges by internal photoemission were from 0.4 eV too low to 1.4 eV too high. These figures are from before hydrogen was tethered to the anions in the melt. The channel's gap, which the barrier for electrons subtracts, is unchecked, as are the density, the permittivity and the bonds.", "properties": {}}, "caveats": ["By our own rule, a cell is partly crystallised if its cations' strongest Bragg peak is over half a perfect crystal's. Glassy ones have 0.15 to 0.4 of it, and some lie between.", "The hybrid's gaps of these glasses can miss those of real films by about 2 eV either way. Silica's is 9.9 eV against a measured 8.9 (Afanas'ev and Stesmans, 2000)."], "quench_ps": 14.4, "partly_crystallised": false, "density_g_cm3": 3.619, "optical_permittivity_zz": 4.031, "gap_ev": {"r2scan": 4.31, "hse06": 5.533, "dielectric_dependent_pbe0": 6.282, "dielectric_dependent_pbe0_with_vibrations": 5.986}, "cations": {"Al": {"anions_around": 4.75, "median_bond_angstrom": 1.832}, "Sc": {"anions_around": 5.921, "median_bond_angstrom": 2.115}}, "largest_force_left_ev_angstrom": 0.02, "structure_from_learned_potential": {"lattice_angstrom": [[10.917, 0.0, 0.0], [0.0, 10.917, 0.0], [0.0, 0.0, 10.917]], "sites_fractional": [["O", 0.1356, 0.6641, 0.6714], ["Sc", 0.6297, 0.3448, 0.6218], ["Sc", 0.8876, 0.823, 0.4828], ["Sc", 0.1672, 0.5428, 0.8205], ["Sc", 0.0779, 0.7926, 0.2668], ["O", 0.4004, 0.8179, 0.8029], ["O", 0.9642, 0.4581, 0.4233], ["Sc", 0.8679, 0.3031, 0.4592], ["O", 0.1061, 0.9226, 0.8761], ["O", 0.0466, 0.704, 0.448], ["Sc", 0.4332, 0.4643, 0.1876], ["O", 0.5111, 0.6077, 0.2995], ["O", 0.627, 0.7365, 0.7352], ["Sc", 0.9504, 0.586, 0.015], ["O", 0.6074, 0.7939, 0.9671], ["O", 0.4894, 0.863, 0.2599], ["O", 0.2576, 0.3116, 0.8218], ["O", 0.3375, 0.037, 0.8709], ["O", 0.2225, 0.3058, 0.5006], ["Sc", 0.1074, 0.2656, 0.9516], ["O", 0.8353, 0.5099, 0.8705], ["O", 0.3447, 0.5604, 0.8439], ["Sc", 0.2491, 0.9477, 0.7337], ["O", 0.7479, 0.8541, 0.1835], ["O", 0.8796, 0.9932, 0.8418], ["O", 0.3149, 0.3663, 0.0711], ["O", 0.9782, 0.9181, 0.3501], ["Sc", 0.3974, 0.9507, 0.3893], ["O", 0.2774, 0.106, 0.3546], ["O", 0.7102, 0.2114, 0.5134], ["O", 0.6955, 0.138, 0.2215], ["Sc", 0.3041, 0.2001, 0.1754], ["Sc", 0.5681, 0.1683, 0.086], ["Sc", 0.648, 0.7959, 0.3319], ["O", 0.5945, 0.4977, 0.8246], ["O", 0.8142, 0.4165, 0.6295], ["O", 0.8153, 0.9409, 0.6264], ["O", 0.4936, 0.3509, 0.4704], ["Sc", 0.2091, 0.7565, 0.5214], ["O", 0.637, 0.0526, 0.9393], ["Sc", 0.4072, 0.4067, 0.9178], ["Sc", 0.9957, 0.5633, 0.5697], ["O", 0.0185, 0.636, 0.1891], ["O", 0.2674, 0.1272, 0.6652], ["O", 0.5942, 0.0032, 0.7162], ["O", 0.5084, 0.5283, 0.0359], ["Sc", 0.2179, 0.9595, 0.0251], ["Al", 0.5919, 0.1481, 0.8017], ["O", 0.3241, 0.8986, 0.569], ["Sc", 0.8135, 0.1386, 0.938], ["Sc", 0.1393, 0.2754, 0.6583], ["Sc", 0.8932, 0.3536, 0.787], ["O", 0.4814, 0.2821, 0.2181], ["O", 0.7928, 0.6886, 0.3915], ["Sc", 0.1148, 0.1973, 0.3832], ["Sc", 0.611, 0.2448, 0.35], ["O", 0.9231, 0.2773, 0.9752], ["Sc", 0.8462, 0.2803, 0.1699], ["O", 0.1627, 0.3057, 0.2486], ["O", 0.8905, 0.0443, 0.0737], ["Sc", 0.3754, 0.2062, 0.5149], ["Sc", 0.6876, 0.4724, 0.9859], ["O", 0.2831, 0.5666, 0.2179], ["O", 0.8839, 0.6891, 0.6563], ["O", 0.0725, 0.8855, 0.1066], ["Sc", 0.016, 0.7754, 0.7669], ["Sc", 0.7204, 0.8932, 0.7939], ["O", 0.0768, 0.9084, 0.637], ["O", 0.4163, 0.0608, 0.0993], ["Al", 0.3578, 0.1829, 0.7961], ["O", 0.0524, 0.4355, 0.7066], ["O", 0.7659, 0.6079, 0.0941], ["Sc", 0.4701, 0.9286, 0.9672], ["Sc", 0.4708, 0.7913, 0.6318], ["Sc", 0.7306, 0.5838, 0.7091], ["Al", 0.9652, 0.9251, 0.9848], ["Sc", 0.494, 0.6641, 0.876], ["Sc", 0.8422, 0.0073, 0.2535], ["O", 0.8663, 0.792, 0.9519], ["O", 0.5085, 0.0979, 0.4355], ["O", 0.0682, 0.6689, 0.9003], ["Sc", 0.9624, 0.0491, 0.677], ["Sc", 0.8656, 0.546, 0.2897], ["O", 0.4835, 0.2316, 0.9051], ["O", 0.7528, 0.3748, 0.3173], ["Sc", 0.4783, 0.5389, 0.4664], ["O", 0.6979, 0.3, 0.0417], ["O", 0.751, 0.94, 0.401], ["O", 0.5536, 0.8607, 0.4894], ["O", 0.2552, 0.8136, 0.3348], ["Al", 0.7412, 0.7646, 0.0549], ["O", 0.0239, 0.1974, 0.7875], ["O", 0.1003, 0.4542, 0.9809], ["O", 0.9362, 0.4341, 0.1562], ["O", 0.3451, 0.8192, 0.05], ["Sc", 0.137, 0.4657, 0.1679], ["O", 0.4869, 0.2226, 0.6845], ["O", 0.3688, 0.6581, 0.5468], ["Sc", 0.6553, 0.0185, 0.5338], ["Sc", 0.3731, 0.7335, 0.2126], ["O", 0.7314, 0.2331, 0.7805], ["O", 0.6127, 0.5296, 0.5788], ["O", 0.1743, 0.1358, 0.057], ["O", 0.0022, 0.1911, 0.5492], ["O", 0.9302, 0.1887, 0.3127]]}, "structure_after_r2scan": {"lattice_angstrom": [[10.855, -0.137, -0.046], [-0.137, 10.855, 0.173], [-0.046, 0.173, 11.002]], "sites_fractional": [["O", 0.1305, 0.6672, 0.6718], ["Sc", 0.6319, 0.3421, 0.6152], ["Sc", 0.8882, 0.8254, 0.484], ["Sc", 0.167, 0.5467, 0.8193], ["Sc", 0.0759, 0.7956, 0.2679], ["O", 0.4018, 0.8196, 0.802], ["O", 0.9649, 0.4592, 0.4238], ["Sc", 0.8717, 0.2992, 0.4534], ["O", 0.1057, 0.9286, 0.8734], ["O", 0.0409, 0.7066, 0.4485], ["Sc", 0.4364, 0.464, 0.188], ["O", 0.5144, 0.6104, 0.3029], ["O", 0.6233, 0.7355, 0.7358], ["Sc", 0.9534, 0.5905, 0.0156], ["O", 0.6148, 0.7982, 0.9645], ["O", 0.4899, 0.8639, 0.2631], ["O", 0.2584, 0.3136, 0.8188], ["O", 0.3428, 0.0363, 0.868], ["O", 0.2242, 0.3035, 0.4959], ["Sc", 0.1088, 0.2684, 0.949], ["O", 0.8355, 0.5129, 0.8717], ["O", 0.3461, 0.5627, 0.842], ["Sc", 0.2521, 0.9457, 0.7332], ["O", 0.7472, 0.8481, 0.1872], ["O", 0.8767, 0.9933, 0.8441], ["O", 0.3147, 0.3678, 0.0717], ["O", 0.98, 0.9235, 0.3479], ["Sc", 0.3982, 0.9476, 0.3899], ["O", 0.2782, 0.1037, 0.3566], ["O", 0.7125, 0.2107, 0.5123], ["O", 0.6944, 0.1364, 0.2208], ["Sc", 0.3021, 0.1989, 0.175], ["Sc", 0.5659, 0.1688, 0.0858], ["Sc", 0.6454, 0.7891, 0.3359], ["O", 0.5907, 0.5007, 0.8312], ["O", 0.8136, 0.4261, 0.6294], ["O", 0.8168, 0.9415, 0.6273], ["O", 0.4958, 0.3472, 0.4634], ["Sc", 0.2052, 0.7552, 0.5207], ["O", 0.6331, 0.0574, 0.9428], ["Sc", 0.4094, 0.4086, 0.9174], ["Sc", 0.9832, 0.563, 0.5709], ["O", 0.0206, 0.6382, 0.1899], ["O", 0.2633, 0.1288, 0.6668], ["O", 0.5996, 0.0079, 0.7185], ["O", 0.5096, 0.5327, 0.0377], ["Sc", 0.225, 0.9625, 0.0228], ["Al", 0.5911, 0.1507, 0.8026], ["O", 0.3235, 0.8969, 0.5692], ["Sc", 0.8137, 0.1359, 0.9394], ["Sc", 0.1391, 0.2802, 0.655], ["Sc", 0.8924, 0.3576, 0.7886], ["O", 0.4824, 0.2796, 0.2152], ["O", 0.794, 0.6845, 0.3951], ["Sc", 0.1145, 0.1892, 0.3839], ["Sc", 0.6115, 0.2423, 0.3477], ["O", 0.924, 0.2771, 0.9768], ["Sc", 0.8474, 0.2814, 0.1672], ["O", 0.1595, 0.298, 0.2449], ["O", 0.892, 0.0388, 0.0733], ["Sc", 0.3744, 0.2013, 0.5136], ["Sc", 0.6887, 0.4747, 0.9876], ["O", 0.287, 0.5602, 0.2245], ["O", 0.8789, 0.6924, 0.6576], ["O", 0.079, 0.8863, 0.1051], ["Sc", 0.0134, 0.7754, 0.766], ["Sc", 0.7194, 0.8917, 0.792], ["O", 0.0757, 0.9102, 0.6375], ["O", 0.4101, 0.0587, 0.0975], ["Al", 0.3569, 0.186, 0.7945], ["O", 0.0521, 0.4377, 0.7044], ["O", 0.7678, 0.6061, 0.0978], ["Sc", 0.4736, 0.9288, 0.9652], ["Sc", 0.465, 0.7817, 0.6317], ["Sc", 0.724, 0.5837, 0.7107], ["Al", 0.9698, 0.9255, 0.9846], ["Sc", 0.4953, 0.6672, 0.8803], ["Sc", 0.8394, 0.0061, 0.2527], ["O", 0.8731, 0.788, 0.9587], ["O", 0.5095, 0.0954, 0.4377], ["O", 0.0736, 0.6728, 0.9001], ["Sc", 0.9654, 0.0498, 0.6817], ["Sc", 0.8653, 0.5472, 0.2879], ["O", 0.4834, 0.2355, 0.9024], ["O", 0.7546, 0.3739, 0.3128], ["Sc", 0.4692, 0.534, 0.4657], ["O", 0.6986, 0.3012, 0.0415], ["O", 0.7504, 0.9367, 0.4025], ["O", 0.5524, 0.8558, 0.4931], ["O", 0.2542, 0.8122, 0.3339], ["Al", 0.7444, 0.7639, 0.0585], ["O", 0.0203, 0.2025, 0.7866], ["O", 0.1016, 0.4561, 0.9801], ["O", 0.9395, 0.4362, 0.1558], ["O", 0.35, 0.816, 0.0494], ["Sc", 0.1386, 0.4627, 0.1672], ["O", 0.4867, 0.2221, 0.683], ["O", 0.3607, 0.6526, 0.5435], ["Sc", 0.6574, 0.0156, 0.5342], ["Sc", 0.3721, 0.7332, 0.2153], ["O", 0.7314, 0.2379, 0.7806], ["O", 0.601, 0.5277, 0.5835], ["O", 0.176, 0.1361, 0.0515], ["O", 0.0036, 0.1899, 0.5485], ["O", 0.9288, 0.1879, 0.3131]]}, "run_times": ["r²SCAN and HSE06 on the channel in our DFT code, 2 runs (3 to 12 atoms): 24 to 45 s each on 16 vCPUs (AMD EPYC, Intel Xeon).", "melt and quench of the film with PET-MAD, 16 runs (137 atoms): 1,445 to 3,512 s each on 4 vCPUs (AMD EPYC).", "relaxation of the sheet on the film with PET-MAD and D3, 16 runs (173 atoms): 386 to 1,202 s each on 4 vCPUs (AMD EPYC).", "r²SCAN+rVV10 relaxation of the stack in our DFT code, 16 runs (173 atoms): 85 to 208 s each on 16 vCPUs (AMD EPYC, Intel Xeon).", "melt, quench and vibrations of the glass with PET-MAD, on its energy's gradient, 6 runs (105 atoms): 2,249 to 2,988 s each on 4 vCPUs (Intel Xeon).", "r²SCAN relaxation of the glass in our DFT code, 6 runs (105 atoms): 82 to 464 s each on 16 vCPUs (AMD EPYC, Intel Xeon).", "levels of the glass in our DFT code, once with HSE06 and twice with dielectric-dependent PBE0, 6 runs (105 atoms): 220 to 344 s each on 16 vCPUs (AMD EPYC)."]}